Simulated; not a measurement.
{"formula": "LiTi2O4", "space_group": "Fd-3m", "property": "the optical frequencies, with the atoms that move in each", "method": {"name": "lattice dynamics at Γ, starting from the crystal as relaxed in PBE", "program": "our DFT code", "run_in": "PBE", "as_run": ["Our DFT code calculated the vibrations at Γ by perturbation theory in PBE, for the relaxed crystal."], "in_general": "The harmonic frequencies at the zone centre of the primitive cell are calculated in the ground state's own method and magnetic order, for a metal or an insulator. They leave out the longitudinal shift, anharmonicity and the rest of the zone, so they can't show that a crystal is stable. Against 15 or more crystals' measurements, r²SCAN's and HSE06's highest frequency was typically 2 or 3% off, more if soft. Our DFT code gives the force constants, or VASP the forces on displaced atoms, from which our own scripts take them. The scripts impose the crystal's symmetry and the acoustic sum rule, and find the modes."}, "notes": ["Our DFT code calculated the vibrations at Γ by perturbation theory in PBE, for the relaxed crystal."], "values": {"lowest_optical_vibration_at_Γ_in_cm⁻¹": 116, "highest_vibration_at_Γ_without_the_longitudinal_shift_in_cm⁻¹": 615}, "structure": {"origin_choice": 2, "cell": {"a": 8.443}, "sites": [["Li", "8a", 0.125, 0.125, 0.125], ["Ti", "16d", 0.5, 0.5, 0.5], ["O", "32e", 0.2625, 0.2625, 0.2625]], "relaxed_in": "PBE", "starting_structure": "a measured one from the Crystallography Open Database"}, "notes_on_the_results": {"notes": ["Optical vibrations at Γ in cm⁻¹, each with the element that has the largest share of its kinetic energy: 116 (×3, 91% Ti), 192 (×2, 100% Ti), 267 (×3, 65% Ti), 343 (×3, 91% O), 349 (×3, 90% Li), 356 (×2, 100% O), 357 (×3, 56% Li), 384 (×3, 100% O), 403 (×3, 66% O), 449 (×3, 90% O), 457 (×2, 100% O), 492 (81% Ti), 524 (×3, 100% O), 547 (×3, 58% O), 577 (81% O), 615 (100% O).", "Each element's frequency in cm⁻¹, if one of its atoms moved in every primitive cell, all in step, with the other atoms held, as a root mean square over sites and directions: Li 350, Ti 299 and O 433. The root mean square of all the frequencies at Γ, with the three acoustic ones as zero, is 388 cm⁻¹."]}, "run_times": {"this_calculation": ["Our DFT code, PBE DFPT Γ-point phonons with their ground state (14 atoms, 9×9×9 k-mesh): 72 s on 16 vCPUs (AMD EPYC)."]}}